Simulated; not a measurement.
{"series": "Responses to fields and strains: AlN with 4 X on cation sites and 4 Hf on cation sites, in a cell of 48 formula units, as a film at +1% strain", "what_changes": "the element X", "about": "These values are gathered from the members' own records, and the series may have further members that aren't given here. A pair of members is compared in the methods that have both. The methods disagree on it if two put it in opposite orders, each by more than any stated margin, and it's otherwise too close to tell if one is within that margin. Signs are counted likewise. A percentage is null where the mean size is within the margin. Agreement between methods doesn't show that they're right.", "quantities": [{"quantity": "the wurtzite phase's static permittivity along c", "methods_and_checks": ["DFT, for one domain at 0 K, from structures that the learned potential PET-MAD proposed. Each functional has its own relaxations. Against measurements, the static permittivity of stress-free cells in r²SCAN+rVV10 had errors of −35 to +15% (9 values) in AlN and its alloys."], "members": [{"member": "Mg", "r²SCAN+rVV10": 11.12, "r²SCAN": 11.13, "PBEsol": 11.98, "LDA": 11.69}, {"member": "Ca", "r²SCAN+rVV10": 11.25, "r²SCAN": 11.28, "PBEsol": 12.12, "LDA": 11.84}, {"member": "Zn", "r²SCAN+rVV10": 11.63, "r²SCAN": 11.69, "PBEsol": 12.54, "LDA": 12.19}], "agreement": {"margin": 0.05, "all methods": {"on_each_member's_sign": {"agree": 3, "disagree": 0}, "on_each_pair's_order": {"agree": 3, "disagree": 0}}, "r²SCAN against r²SCAN+rVV10": {"on_each_member's_sign": {"agree": 3, "disagree": 0}, "on_each_pair's_order": {"agree": 3, "disagree": 0}, "mean_difference": 0.0333, "mean_absolute_difference_as_percent_of_the_mean_size": 0.3, "mean_absolute_difference_in_changes_between_members_as_percent_of_their_mean_size": 9.8}, "PBEsol against r²SCAN+rVV10": {"on_each_member's_sign": {"agree": 3, "disagree": 0}, "on_each_pair's_order": {"agree": 3, "disagree": 0}, "mean_difference": 0.88, "mean_absolute_difference_as_percent_of_the_mean_size": 7.8, "mean_absolute_difference_in_changes_between_members_as_percent_of_their_mean_size": 9.8}, "LDA against r²SCAN+rVV10": {"on_each_member's_sign": {"agree": 3, "disagree": 0}, "on_each_pair's_order": {"agree": 3, "disagree": 0}, "mean_difference": 0.573, "mean_absolute_difference_as_percent_of_the_mean_size": 5.1, "mean_absolute_difference_in_changes_between_members_as_percent_of_their_mean_size": 5.9}}}, {"quantity": "the wurtzite phase's e33, in C/m²", "methods_and_checks": ["DFT, for one domain at 0 K, from structures that the learned potential PET-MAD proposed. Each functional has its own relaxations. Against measurements, the constants e of stress-free cells in r²SCAN+rVV10 had errors of −13 to +24% (14 values) in AlN and its alloys."], "members": [{"member": "Mg", "r²SCAN+rVV10": 2.16, "r²SCAN": 2.09, "PBEsol": 2.27, "LDA": 2.35}, {"member": "Ca", "r²SCAN+rVV10": 1.97, "r²SCAN": 1.91, "PBEsol": 2.1, "LDA": 2.19}, {"member": "Zn", "r²SCAN+rVV10": 1.98, "r²SCAN": 1.91, "PBEsol": 2.09, "LDA": 2.17}], "agreement": {"margin": 0.015, "all methods": {"on_each_member's_sign": {"agree": 3, "disagree": 0}, "on_each_pair's_order": {"agree": 2, "disagree": 0, "too_close_to_tell": 1}}, "r²SCAN against r²SCAN+rVV10": {"on_each_member's_sign": {"agree": 3, "disagree": 0}, "on_each_pair's_order": {"agree": 2, "disagree": 0, "too_close_to_tell": 1}, "mean_difference": -0.0667, "mean_absolute_difference_as_percent_of_the_mean_size": 3.3, "mean_absolute_difference_in_changes_between_members_as_percent_of_their_mean_size": 5.3}, "PBEsol against r²SCAN+rVV10": {"on_each_member's_sign": {"agree": 3, "disagree": 0}, "on_each_pair's_order": {"agree": 2, "disagree": 0, "too_close_to_tell": 1}, "mean_difference": 0.117, "mean_absolute_difference_as_percent_of_the_mean_size": 5.7, "mean_absolute_difference_in_changes_between_members_as_percent_of_their_mean_size": 10.5}, "LDA against r²SCAN+rVV10": {"on_each_member's_sign": {"agree": 3, "disagree": 0}, "on_each_pair's_order": {"agree": 2, "disagree": 0, "too_close_to_tell": 1}, "mean_difference": 0.2, "mean_absolute_difference_as_percent_of_the_mean_size": 9.8, "mean_absolute_difference_in_changes_between_members_as_percent_of_their_mean_size": 15.8}}}, {"quantity": "the wurtzite phase's d33 with its plane clamped, in pm/V", "methods_and_checks": ["DFT, for one domain at 0 K, from structures that the learned potential PET-MAD proposed. Each functional has its own relaxations. Against measurements, the constants d of stress-free cells in r²SCAN+rVV10 had errors of −22 to +28% (9 values) in AlN and its alloys."], "members": [{"member": "Mg", "r²SCAN+rVV10": 7.82, "r²SCAN": 7.55, "PBEsol": 9.06, "LDA": 9.04}, {"member": "Ca", "r²SCAN+rVV10": 7.41, "r²SCAN": 7.17, "PBEsol": 8.7, "LDA": 8.74}, {"member": "Zn", "r²SCAN+rVV10": 6.66, "r²SCAN": 6.43, "PBEsol": 7.72, "LDA": 7.67}], "agreement": {"margin": 0.05, "all methods": {"on_each_member's_sign": {"agree": 3, "disagree": 0}, "on_each_pair's_order": {"agree": 3, "disagree": 0}}, "r²SCAN against r²SCAN+rVV10": {"on_each_member's_sign": {"agree": 3, "disagree": 0}, "on_each_pair's_order": {"agree": 3, "disagree": 0}, "mean_difference": -0.247, "mean_absolute_difference_as_percent_of_the_mean_size": 3.4, "mean_absolute_difference_in_changes_between_members_as_percent_of_their_mean_size": 3.4}, "PBEsol against r²SCAN+rVV10": {"on_each_member's_sign": {"agree": 3, "disagree": 0}, "on_each_pair's_order": {"agree": 3, "disagree": 0}, "mean_difference": 1.2, "mean_absolute_difference_as_percent_of_the_mean_size": 16.4, "mean_absolute_difference_in_changes_between_members_as_percent_of_their_mean_size": 19.8}, "LDA against r²SCAN+rVV10": {"on_each_member's_sign": {"agree": 3, "disagree": 0}, "on_each_pair's_order": {"agree": 3, "disagree": 0}, "mean_difference": 1.19, "mean_absolute_difference_as_percent_of_the_mean_size": 16.3, "mean_absolute_difference_in_changes_between_members_as_percent_of_their_mean_size": 27.6}}}, {"quantity": "the wurtzite phase's thickness coupling kt², in %", "methods_and_checks": ["DFT, for one domain at 0 K, from structures that the learned potential PET-MAD proposed. Each functional has its own relaxations. Against measurements, the coupling of stress-free cells in r²SCAN+rVV10 had errors of −4 to +94% (7 values) in AlN and its alloys."], "members": [{"member": "Mg", "r²SCAN+rVV10": 14.6, "r²SCAN": 13.8, "PBEsol": 16.2, "LDA": 17.0}, {"member": "Ca", "r²SCAN+rVV10": 12.8, "r²SCAN": 12.1, "PBEsol": 14.5, "LDA": 15.4}, {"member": "Zn", "r²SCAN+rVV10": 11.3, "r²SCAN": 10.6, "PBEsol": 12.7, "LDA": 13.4}], "agreement": {"margin": 0.15, "all methods": {"on_each_member's_sign": {"agree": 3, "disagree": 0}, "on_each_pair's_order": {"agree": 3, "disagree": 0}}, "r²SCAN against r²SCAN+rVV10": {"on_each_member's_sign": {"agree": 3, "disagree": 0}, "on_each_pair's_order": {"agree": 3, "disagree": 0}, "mean_difference": -0.733, "mean_absolute_difference_as_percent_of_the_mean_size": 5.7, "mean_absolute_difference_in_changes_between_members_as_percent_of_their_mean_size": 3.0}, "PBEsol against r²SCAN+rVV10": {"on_each_member's_sign": {"agree": 3, "disagree": 0}, "on_each_pair's_order": {"agree": 3, "disagree": 0}, "mean_difference": 1.57, "mean_absolute_difference_as_percent_of_the_mean_size": 12.1, "mean_absolute_difference_in_changes_between_members_as_percent_of_their_mean_size": 9.1}, "LDA against r²SCAN+rVV10": {"on_each_member's_sign": {"agree": 3, "disagree": 0}, "on_each_pair's_order": {"agree": 3, "disagree": 0}, "mean_difference": 2.37, "mean_absolute_difference_as_percent_of_the_mean_size": 18.3, "mean_absolute_difference_in_changes_between_members_as_percent_of_their_mean_size": 15.2}}}, {"quantity": "the wurtzite phase's C33, in GPa", "methods_and_checks": ["DFT, for one domain at 0 K, from structures that the learned potential PET-MAD proposed. Each functional has its own relaxations. Against measurements, the stiffness of stress-free cells in r²SCAN+rVV10 had errors of −16 to +14% (19 values) in AlN and its alloys."], "members": [{"member": "Mg", "r²SCAN+rVV10": 276.0, "r²SCAN": 277.0, "PBEsol": 250.0, "LDA": 260.0}, {"member": "Ca", "r²SCAN+rVV10": 266.0, "r²SCAN": 267.0, "PBEsol": 241.0, "LDA": 251.0}, {"member": "Zn", "r²SCAN+rVV10": 296.0, "r²SCAN": 297.0, "PBEsol": 271.0, "LDA": 283.0}], "agreement": {"margin": 1.5, "all methods": {"on_each_member's_sign": {"agree": 3, "disagree": 0}, "on_each_pair's_order": {"agree": 3, "disagree": 0}}, "r²SCAN against r²SCAN+rVV10": {"on_each_member's_sign": {"agree": 3, "disagree": 0}, "on_each_pair's_order": {"agree": 3, "disagree": 0}, "mean_difference": 1.0, "mean_absolute_difference_as_percent_of_the_mean_size": 0.4, "mean_absolute_difference_in_changes_between_members_as_percent_of_their_mean_size": 0.0}, "PBEsol against r²SCAN+rVV10": {"on_each_member's_sign": {"agree": 3, "disagree": 0}, "on_each_pair's_order": {"agree": 3, "disagree": 0}, "mean_difference": -25.3, "mean_absolute_difference_as_percent_of_the_mean_size": 9.1, "mean_absolute_difference_in_changes_between_members_as_percent_of_their_mean_size": 3.3}, "LDA against r²SCAN+rVV10": {"on_each_member's_sign": {"agree": 3, "disagree": 0}, "on_each_pair's_order": {"agree": 3, "disagree": 0}, "mean_difference": -14.7, "mean_absolute_difference_as_percent_of_the_mean_size": 5.3, "mean_absolute_difference_in_changes_between_members_as_percent_of_their_mean_size": 10.0}}}]}